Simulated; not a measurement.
{"formula": "Sc3PuS4", "space_group": "R-3m", "property": "Bader charges", "method": {"name": "r²SCAN, with Bader's analysis of the density", "program": "our DFT code", "known_error": "In our tests on over 100 crystals, our DFT code's and VASP's mean charges of an element differed by 0.01 e in the median, and by about 0.3 e at most, in perchlorates, where our DFT code's match a calculation with all the electrons."}, "notes": ["Sites are numbered by element in the order of the structure's list, and are given only where an element's atoms differ by 0.05 e or more.", "A Bader charge is not an oxidation state: in a salt it's usually smaller, and in an alloy it also counts how the atoms share the space.", "Our own script averages the atoms' charges, and gives any maximum of the density on a bond between two like atoms of a non-metal or metalloid to those atoms.", "Electrons between the atoms, as in an electride, count as an atom's unless the density has a maximum there.", "The values leave out spin–orbit coupling.", "The remaining notes are on the crystal's structure and ground state.", "A partly filled 5f shell has several states in r²SCAN, and a calculation can end in one that is up to 0.1 eV per atom above the lowest, with another gap and another ranking of the magnetic orders. In our tests, r²SCAN's volumes for metals with moments on plutonium ran from 6% too small to 10% too large.", "The ground state's moments on plutonium are the spins alone, without the orbital moments that spin–orbit coupling brings. The real moments on plutonium, and their order, may be quite different, and in many such metals they vanish.", "DFT can miss strong correlation in the 5f bands of plutonium, so the real states at the Fermi level may be quite different.", "r²SCAN can give a metal moments that are too large, or that the real one lacks, and can choose the wrong order."], "structure": {"cell": {"a": 3.722, "c": 37.61}, "sites": [["Sc", "3a", 0, 0, 0], ["Sc", "6c", 0, 0, 0.2536], ["Pu", "3b", 0, 0, 0.5], ["S", "6c", 0, 0, 0.1185], ["S", "6c", 0, 0, 0.373]], "relaxed_in": "r²SCAN", "starting_structure": "a calculated one from the Alexandria database"}, "values": {"mean_charges_e": {"Sc": 1.65, "Pu": 1.32, "S": -1.57}, "charges_of_unlike_sites_e": {"S1": -1.52, "S2": -1.61}, "mean_basin_volumes_Å3": {"Sc": 10.8, "Pu": 21.0, "S": 24.3}}, "ground_state": {"method": "r²SCAN", "program": "our DFT code", "energy_above_hull_meV_per_atom": 13, "magnetic_order": "ferromagnetic"}, "run_times": {"this_property": ["Our DFT code, r²SCAN single point with Bader charges (8 atoms, 784 k-points, spin-polarised): 25 s on 16 vCPUs (Intel Xeon)."]}}